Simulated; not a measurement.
{"formula": "Ca3Cu2Al9", "space_group": "Immm", "property": "electric field gradients and quadrupole couplings", "method": {"name": "r²SCAN", "program": "dft", "known_error": "In our tests on 74 crystals, 83 quadrupole couplings of various elements lay typically 10% from the measured ones, and within 25% four times in five, though small ones can be far off."}, "notes": ["The gradients are for atoms at rest. Vzz is the tensor's principal value of largest size. A coupling is the size of eQVzz/h, for the isotope's tabulated quadrupole moment Q (Stone, IAEA, INDC(NDS)-0833, 2021). A site's number counts its element's sites in the structure's order."], "caution": "Some of these results are doubtful; see the notes after them.", "values": {"sites": {"Ca1": {"Vzz_1e21_V_per_m2": -0.92, "asymmetry": 0.06, "isotope": "43Ca", "quadrupole_coupling_size_MHz": 0.912, "highest_NQR_line_MHz": 0.195}, "Ca2": {"Vzz_1e21_V_per_m2": 0.8, "asymmetry": 0.26, "isotope": "43Ca", "quadrupole_coupling_size_MHz": 0.787, "highest_NQR_line_MHz": 0.167}, "Cu": {"Vzz_1e21_V_per_m2": -1.02, "asymmetry": 0.5, "Vzz_axis": "along c", "isotope": "63Cu", "quadrupole_coupling_size_MHz": 5.42, "highest_NQR_line_MHz": 2.82}, "Al1": {"Vzz_1e21_V_per_m2": -1.69, "asymmetry": 0.84, "isotope": "27Al", "quadrupole_coupling_size_MHz": 5.99, "highest_NQR_line_MHz": 1.63}, "Al2": {"Vzz_1e21_V_per_m2": 1.53, "asymmetry": 0.19, "isotope": "27Al", "quadrupole_coupling_size_MHz": 5.43, "highest_NQR_line_MHz": 1.62}, "Al3": {"Vzz_1e21_V_per_m2": 1.15, "asymmetry": 0.63, "isotope": "27Al", "quadrupole_coupling_size_MHz": 4.06, "highest_NQR_line_MHz": 1.14}}}, "structure": {"cell": {"a": 4.301, "b": 10.08, "c": 12.365}, "sites": [["Ca", "2a", 0, 0, 0], ["Ca", "4i", 0, 0, 0.3094], ["Cu", "4h", 0, 0.2119, 0.5], ["Al", "2d", 0.5, 0, 0.5], ["Al", "8l", 0, 0.2819, 0.1242], ["Al", "8l", 0, 0.3644, 0.3391]], "relaxed_in": "r²SCAN", "starting_structure": "a calculated one from the Alexandria database"}, "ground_state": {"method": "r²SCAN", "program": "dft", "energy_above_hull_meV_per_atom": 65, "magnetic_order": "none"}, "notes_on_the_results": {"notes": ["By Löwdin's projections, Cu's d orbitals hold 9.70 electrons, and dxy + dx²−y² − (dxz + dyz)/2 − dz² is +0.02, with z along the axis of Vzz. These counts move charge from anions to cations, so they compare only between sites with like neighbours, and to about 0.03 electron. A positive imbalance makes Vzz more positive, but uneven p orbitals, which aren't counted, often outweigh it.", "At Ca1, Ca2, Al1, Al2 and Al3, a coarser mesh of k-points may change the gradient by up to a quarter, or by 0.04 × 10²¹ V/m² where it is small.", "Where the asymmetry is near 1, Vzz's sign and axis say little."]}, "run_times": {"this_property": ["r²SCAN single point with electric field gradients, 2 runs (14 atoms): 13 s (375 k-points) and 14 s (768 k-points) on 16 vCPUs (AMD EPYC).", "r²SCAN single point (14 atoms, 375 k-points): 11 s on 16 vCPUs (AMD EPYC).", "Together these used 10 vCPU-minutes."]}}